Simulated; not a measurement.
{"formula": "Ni3Cr2O8", "space_group": "C222_1", "property": "magnetic ground state among collinear orders", "method": {"name": "r²SCAN+U (U = 2.4 eV on Ni and 1 eV on Cr)", "program": "dft", "known_error": "On oxides and halides with a U in our tests, it told rightly whether a magnet has a net moment or is an antiferromagnet in 158 of 184, missed measured ordered moments by 0.3 μB on average, and gave an order to 10 of 11 that really have none. Its competing phases and elements may have used any of our builds. Put on one zero, their energies agreed within 0.13 meV per atom in nine of ten, but about one magnetic run in fifty ended in another state."}, "notes": ["The moments are spins alone, and a site's is that within a sphere whose radius is about 0.4 of its atom's shortest bond.", "A label such as Ni1 counts that element's sites, in the structure's order.", "In our tests on oxides, the gap in r²SCAN with a U missed measured ones by 0.5 eV on average, and was about as often too wide as too narrow.", "With a U, an order of the d orbitals can distort a crystal far more than it really does."], "caution": "Some of these results are doubtful; see the notes after them.", "structure": {"cell": {"a": 5.897, "b": 11.343, "c": 8.143}, "sites": [["Ni", "4a", 0.242, 0, 0], ["Ni", "4b", 0, 0.1321, 0.25], ["Ni", "4b", 0, 0.6268, 0.25], ["Cr", "8c", 0.248, 0.374, 0.1195], ["O", "8c", 0.0152, 0.3824, 0.001], ["O", "8c", 0.0169, 0.1192, 0.4991], ["O", "8c", 0.2428, 0.2509, 0.7336], ["O", "8c", 0.2478, 0.0002, 0.7516]], "relaxed_in": "r²SCAN+U (U = 2.4 eV on Ni and 1 eV on Cr)", "starting_structure": "a guess, made by putting other elements into another crystal's structure, and relaxing or resizing it with learned potentials"}, "values": {"magnetic_order": "ferrimagnetic", "kind_of_order_is_decided_in_this_method": false, "net_moment_μB_per_formula_unit": 0.0, "site_moments_μB": {"Ni1": 1.65, "Ni3": -1.64, "Ni2": 1.66, "Cr": -0.81, "O4": 0.05, "O3": 0.04, "O1": 0.03, "O2": 0.07}, "list_of_orders": [{"order": "the ground state's order (spins opposed in none of the Ni1–Ni2 pairs at 2.91 Å, all of the Ni1–Ni3 pairs at 2.92 Å, all of the Ni2–Ni3 pairs at 2.94 Å and all of the Cr–Ni1 pairs at 3.41 Å)", "energy_meV_per_magnetic_atom": -13.9}, {"order": "spins opposed in half of the Ni1–Ni2 pairs at 2.91 Å, half of the Ni1–Ni3 pairs at 2.92 Å, all of the Ni2–Ni3 pairs at 2.94 Å and half of the Cr–Ni1 pairs at 3.41 Å", "energy_meV_per_magnetic_atom": -13.1}, {"order": "spins opposed in all of the Ni1–Ni2 pairs at 2.91 Å, none of the Ni1–Ni3 pairs at 2.92 Å, all of the Ni2–Ni3 pairs at 2.94 Å and none of the Cr–Ni1 pairs at 3.41 Å", "energy_meV_per_magnetic_atom": -11.2}, {"order": "Cr opposed to Ni (spins opposed in none of the Ni1–Ni2 pairs at 2.91 Å, none of the Ni1–Ni3 pairs at 2.92 Å, none of the Ni2–Ni3 pairs at 2.94 Å and all of the Cr–Ni1 pairs at 3.41 Å)", "energy_meV_per_magnetic_atom": -2.0}, {"order": "parallel spins (1.1 μB on Cr)", "energy_meV_per_magnetic_atom": 0}]}, "ground_state": {"method": "r²SCAN+U", "program": "dft", "energy_above_hull_meV_per_atom": 67}, "notes_on_the_results": {"notes": ["By their coarse meshes of k-points, the list's energies can be several meV off.", "The crystal's relaxation began in space group Cmce with 26 atoms in the primitive cell, and didn't keep that symmetry.", "The magnetic order is undecided, since the lowest states are too close to rank with confidence. One of them has a net moment of 2.0 μB per formula unit, and the values are for another. Spins are parallel out to 2.90 Å, and opposed in all of the Ni1–Ni3 pairs at 2.92 Å and in all of the Ni2–Ni3 pairs at 2.95 Å.", "This is the lowest state found from 88 collinear starts. The list's distances and energies, per Ni or Cr atom, are from rougher runs with fewer k-points, on the structure relaxed from parallel spins. With the two compared states relaxed and with the full k-points, this state lies 19.3 meV per Ni or Cr atom below parallel spins. The list leaves out further states, from −10.9 up.", "The electrons with a U may settle in several states, and this is the lowest that a search found in this cell. The orbitals with a U have less symmetry than the starting structure, and the atoms were free to follow."]}}